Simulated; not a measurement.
{"subject": "A step of wet etching: the Si–Si bond of Si(SiH₃)F₂–SiH₃, attacked in water by HF₂⁻, with 3 further water molecules", "context": "The cluster is a free molecule that stands for one site of silicon, with no lattice to hold it. The etchant is met in buffered and dilute HF. Clusters and etchants are crossed systematically, so this needn't be a workable etch, and one step's rate isn't a film's etch rate.", "cluster_smiles": "F[Si:1](F)([SiH3])[SiH3:2]", "etchant_smiles": "[F-:3].F", "numbered_atoms": "1 is the centre, 2 leaves it, and 3 or an atom like it attacks. Protons on N, O, S and halogens are free to move, so the names are of the starting forms.", "total_charge": -1, "method": {"search": "A learned potential (OrbMol-v2), with a correction for the solvent that we fitted to DFT, searched at random for the complexes, intermediates and saddles, with protons passing directly or by way of the other molecules. It kept only paths on which the named etchant breaks the named bond, though a water may bind the centre too, and which leave the cluster's other bonds whole. So an attack by another of the molecules, on another bond or on a capping group may be faster. Most of that search ran on a quicker network that we taught to copy the potential, which then refined the lowest. All structures are closed shells, so no path by way of radicals, or of the solid's own electrons and holes, was searched.", "structures_and_vibrations": "B3LYP-D4 in PySCF, in a C-PCM continuum of water with SMD's radii (but at least 2 Å for metals), then converged the lowest candidates, followed each saddle downhill to both its ends by relaxations in short steps, and gave the vibrations, by differences of its forces. Its basis is def2-SVP on H to F, and def2-TZVP on heavier atoms without the main groups' f functions, with diffuse functions on N, chalcogens and halogens. Every structure, vibration and energy here is from DFT or beyond. ", "energies": "Final energies are single points by PySCF, in the def2-TZVPD basis with density fitting, in SMD's continuum of water at 25 °C, with SMD18's radii for Br and I and at least 2 Å for each metal. Elements past Kr have def2's scalar-relativistic core potentials, and there is no other relativity, no spin–orbit coupling and no counterpoise correction. The second continuum is C-PCM, with 1.2 times the van der Waals radii (1.32 Å for H, and at least 2.4 Å for metals) and no surface tensions. The values in a vacuum are on the same structures. There most ions with two or more negative charges don't bind their last electrons, which only the basis holds in. CCSD(T) is a composite estimate of its basis limit in a vacuum, with ωB97M-V's solvation energy added: Hartree–Fock in quadruple zeta, MP2's correlation extrapolated from triple and quadruple zeta (both by PySCF), and Psi4's DLPNO-CCSD(T) less its local MP2 in triple zeta, with its normal cut-offs, but for a tight one on pairs and looser ones on triples. The bases are jun-cc-pV(n+d)Z for H, B to F and Al to Cl, cc-pwCVnZ for the d block, and aug-cc-pwCVnZ less its highest diffuse shell for the heavier p block, with core potentials from Cu on. The d block's outer cores and the heavier p block's d shells are correlated, and other cores are frozen. On 14 small reactions of ours, the local approximation was 0.014 eV (0.6% of their mean size) from canonical CCSD(T) on average, and at most 0.04 eV (3%), and bound every complex a little too weakly.", "charges_and_bond_orders": "Charges, Wiberg's bond orders (both in intrinsic atomic orbitals) and frontier levels are ωB97M-V's in SMD. Atoms are numbered by their lines in that point's own structure, and angles are in degrees.", "free_energies": "A free energy adds to each method's energy the zero-point and thermal terms of a rigid rotor and harmonic oscillator, with Grimme's free-rotor entropy for soft modes, at 1 mol/L. Each state is the lowest arrangement that was found for it, with no symmetry number or entropy of conformers, so values are for one bond. Changes of conformer and of hydrogen bonds, the moves of protons away from an intermediate's centre or within the reactants' and products' complexes, and a metal's uptake of water are all taken to be fast.", "barriers_and_rates": "The barrier is the largest rise in free energy along the path, from the separate reactants, their complex, or any intermediate that is reached before that rise's top. B3LYP-D4, with estimated thermal terms, judges which minima off the path are so reached. But where such a minimum seemed deep enough to raise the barrier, and its way in lay within about 30 kJ/mol of that top, ωB97M-V at 25 °C settles it for all methods. Every method's barrier is along the path that is lowest by ωB97M-V, which needn't be its own lowest. Rates are Eyring's, with no tunnelling or recrossing. The continuum is that of pure water at 25 °C at every temperature, which is a rough stand-in for a hot or concentrated bath, and its own entropy is counted in the energy. Bringing molecules together costs a gas's entropy here, so a barrier from the separate reactants probably grows too fast with temperature, by roughly 15 kJ/mol in 100 K, and these rates give no reliable activation energy."}, "known_errors": "These calculations missed their check against measurements, in every method. On 31 measured rates of molecules in water, ωB97M-V's barriers are 13 kJ/mol (17%) off on average, which is over a hundredfold in rate. It orders 49 of 53 clearly different pairs of molecules' rates rightly, but its differences are about as far off as the measured ones are large. Against 19 etch rates of Si, Ge and their compounds, each taken as one site's barrier, it's 27 kJ/mol (30%) off, and orders only 16 of 21 clear pairs rightly, so it doesn't predict selectivities. Its 22 activation energies are 30 kJ/mol (51%) too low on average. No molecule tested an oxidation, fluoride's attack on Si, or any bond of Si or Ge but Si–O, and nothing tested HfO₂, ZrO₂, a low-k film or any III–V compound but AlN. For Si–Si and Si–H bonds, ωB97M-V's barriers are 4 kJ/mol (5%) off on average against five etch rates of silicon, in baths with no oxidant. In our own tests, three new searches in place of the one, with an earlier and less thorough way of following them up, moved 102 barriers by 4 kJ/mol (6%) on average, 13 of them by over 10, and by at most 26. Converging and vibrating the structures again in a triple-zeta basis on every atom moved 21 smaller cases' barriers by 1.2 kJ/mol (1.4%) on average, and by at most 4. The forces leave out the grid's response. Adding it, on a finer grid, moved 34 structures' free energies by 0.3 kJ/mol on average (0.4% of a typical barrier), and by at most 3.", "separate_reactants": {"about": "The zero of every level is the cluster alone at 1 mol/L, and the etchant together with its waters at 1 mol/L, each in the continuum. The etchant's waters are arranged as in a further search, for forms with fewer hydrogen bonds, whose softer vibrations lower the free energy. ", "cluster": {"centre": "Si2", "centre's_charge": 1.17, "centre's_neighbours": [{"atoms": "Si2–Si5", "group": "SiH₃, which leaves", "length_ang": 2.356, "bond_order": 0.94, "charge": 0.35}, {"atoms": "Si2–F1", "group": "F", "length_ang": 1.63, "bond_order": 0.62, "charge": -0.58, "hydrogen_bonds_accepted": 0, "angle_from_the_leaving_atom": 108}, {"atoms": "Si2–F3", "group": "F", "length_ang": 1.63, "bond_order": 0.62, "charge": -0.58, "hydrogen_bonds_accepted": 0, "angle_from_the_leaving_atom": 108}, {"atoms": "Si2–Si4", "group": "SiH₃", "length_ang": 2.356, "bond_order": 0.94, "charge": 0.35, "angle_from_the_leaving_atom": 120}], "highest_filled_eV": -9.652, "lowest_empty_eV": 0.825}, "etchant_with_its_waters": {"molecules": "HF₂⁻ + 3 H₂O", "highest_filled_eV": -11.33, "imaginary_modes_counted_as_real_per_cm": ["52i"]}}, "mechanism": "associative: the centre takes a new group, and the bond breaks afterwards", "lowest_path_found": [{"point": "the reactants' complex", "molecules": "Si₃H₆F₂ + HF₂⁻ + 3 H₂O", "free_energy_at_25_C_kJ_per_mol": {"ωB97M-V": 24.5, "PBE0-D3(BJ)": 35.0, "r²SCAN-D4": 26.2, "LC-ωPBE-D3(BJ)": 32.2, "CCSD(T)": 36.6, "ωB97M-V in C-PCM": 18.9}, "energy_without_thermal_terms_by_ωB97M-V_kJ_per_mol": -47.6, "centre": "Si2", "centre's_charge": 1.16, "centre's_neighbours": [{"atoms": "Si2–Si5", "group": "SiH₃, which leaves", "length_ang": 2.338, "bond_order": 0.94, "charge": 0.36}, {"atoms": "Si2–F1", "group": "F", "length_ang": 1.652, "bond_order": 0.58, "charge": -0.61, "hydrogen_bonds_accepted": 0, "angle_from_the_leaving_atom": 106}, {"atoms": "Si2–F3", "group": "F", "length_ang": 1.648, "bond_order": 0.59, "charge": -0.6, "hydrogen_bonds_accepted": 0, "angle_from_the_leaving_atom": 107}, {"atoms": "Si2–Si4", "group": "SiH₃", "length_ang": 2.338, "bond_order": 0.94, "charge": 0.36, "angle_from_the_leaving_atom": 128}]}, {"point": "saddle 1", "what": "Between the two ends of its descents, Si2–F6 forms.", "unstable_mode_per_cm": "20i", "that_mode_mostly_changes": ["Si2–F6"], "free_energy_at_25_C_kJ_per_mol": {"ωB97M-V": 22.0, "PBE0-D3(BJ)": 30.4, "r²SCAN-D4": 23.4, "LC-ωPBE-D3(BJ)": 30.8, "CCSD(T)": 29.8, "ωB97M-V in C-PCM": 21.8}, "energy_without_thermal_terms_by_ωB97M-V_kJ_per_mol": -50.0, "note": "By ωB97M-V, with the thermal terms, it lies under a neighbouring minimum, and so is no barrier from that side.", "centre": "Si2", "centre's_charge": 1.17, "centre's_neighbours": [{"atoms": "Si2–Si5", "group": "SiH₃, which leaves", "length_ang": 2.345, "bond_order": 0.94, "charge": 0.35}, {"atoms": "Si2–F1", "group": "F", "length_ang": 1.672, "bond_order": 0.55, "charge": -0.62, "hydrogen_bonds_accepted": 0, "angle_from_the_leaving_atom": 101}, {"atoms": "Si2–F3", "group": "F", "length_ang": 1.638, "bond_order": 0.61, "charge": -0.59, "hydrogen_bonds_accepted": 0, "angle_from_the_leaving_atom": 114}, {"atoms": "Si2–Si4", "group": "SiH₃", "length_ang": 2.345, "bond_order": 0.94, "charge": 0.34, "angle_from_the_leaving_atom": 124}, {"atoms": "Si2–F6", "group": "F", "length_ang": 2.227, "bond_order": 0.18, "charge": -0.6, "hydrogen_bonds_accepted": 3, "angle_from_the_leaving_atom": 80}]}, {"point": "intermediate 1", "what": "an adduct", "molecules": "Si₃H₆F₃⁻ + HF + 3 H₂O", "free_energy_at_25_C_kJ_per_mol": {"ωB97M-V": 7.0, "PBE0-D3(BJ)": 10.6, "r²SCAN-D4": 2.4, "LC-ωPBE-D3(BJ)": 15.0, "CCSD(T)": 18.8, "ωB97M-V in C-PCM": 5.7}, "energy_without_thermal_terms_by_ωB97M-V_kJ_per_mol": -69.3, "centre": "Si2", "centre's_charge": 1.22, "centre's_neighbours": [{"atoms": "Si2–Si5", "group": "SiH₃, which leaves", "length_ang": 2.354, "bond_order": 0.92, "charge": 0.32}, {"atoms": "Si2–F1", "group": "F", "length_ang": 1.67, "bond_order": 0.57, "charge": -0.59, "hydrogen_bonds_accepted": 1, "angle_from_the_leaving_atom": 117}, {"atoms": "Si2–F3", "group": "F", "length_ang": 1.73, "bond_order": 0.47, "charge": -0.66, "hydrogen_bonds_accepted": 0, "angle_from_the_leaving_atom": 94}, {"atoms": "Si2–Si4", "group": "SiH₃", "length_ang": 2.354, "bond_order": 0.92, "charge": 0.31, "angle_from_the_leaving_atom": 127}, {"atoms": "Si2–F7", "group": "F", "length_ang": 1.814, "bond_order": 0.4, "charge": -0.63, "hydrogen_bonds_accepted": 1, "angle_from_the_leaving_atom": 86}]}, {"point": "saddle 2", "what": "Between the two ends of its descents, Si2–F6 forms and H20 moves from F6 to O9.", "unstable_mode_per_cm": "210i", "that_mode_mostly_changes": ["F6–H20", "Si2–F6", "O9–H20"], "free_energy_at_25_C_kJ_per_mol": {"ωB97M-V": 39.1, "PBE0-D3(BJ)": 48.7, "r²SCAN-D4": 30.6, "LC-ωPBE-D3(BJ)": 52.5, "CCSD(T)": 60.0, "ωB97M-V in C-PCM": 40.5}, "energy_without_thermal_terms_by_ωB97M-V_kJ_per_mol": -38.2, "centre": "Si2", "centre's_charge": 1.28, "centre's_neighbours": [{"atoms": "Si2–Si5", "group": "SiH₃, which leaves", "length_ang": 2.379, "bond_order": 0.86, "charge": 0.24}, {"atoms": "Si2–F1", "group": "F", "length_ang": 1.762, "bond_order": 0.44, "charge": -0.62, "hydrogen_bonds_accepted": 1, "angle_from_the_leaving_atom": 95}, {"atoms": "Si2–F3", "group": "F", "length_ang": 1.719, "bond_order": 0.48, "charge": -0.65, "hydrogen_bonds_accepted": 0, "angle_from_the_leaving_atom": 96}, {"atoms": "Si2–Si4", "group": "SiH₃", "length_ang": 2.376, "bond_order": 0.87, "charge": 0.26, "angle_from_the_leaving_atom": 103}, {"atoms": "Si2–F6", "group": "F", "length_ang": 2.255, "bond_order": 0.18, "charge": -0.59, "hydrogen_bonds_accepted": 1, "angle_from_the_leaving_atom": 179}, {"atoms": "Si2–F7", "group": "F", "length_ang": 1.714, "bond_order": 0.5, "charge": -0.6, "hydrogen_bonds_accepted": 1, "angle_from_the_leaving_atom": 99}], "other_changing_bonds": [{"atoms": "F6–H20", "length_ang": 1.195, "bond_order": 0.36}, {"atoms": "O9–H20", "length_ang": 1.158, "bond_order": 0.47}]}, {"point": "intermediate 2", "what": "an adduct", "molecules": "Si₃H₆F₄²⁻ + H₃O⁺ + 2 H₂O", "free_energy_at_25_C_kJ_per_mol": {"ωB97M-V": 29.6, "PBE0-D3(BJ)": 39.2, "r²SCAN-D4": 20.7, "LC-ωPBE-D3(BJ)": 46.2, "CCSD(T)": 50.1, "ωB97M-V in C-PCM": 35.2}, "energy_without_thermal_terms_by_ωB97M-V_kJ_per_mol": -55.7, "centre": "Si2", "centre's_charge": 1.37, "centre's_neighbours": [{"atoms": "Si2–Si5", "group": "SiH₃, which leaves", "length_ang": 2.418, "bond_order": 0.8, "charge": 0.18}, {"atoms": "Si2–F1", "group": "F", "length_ang": 1.727, "bond_order": 0.47, "charge": -0.66, "hydrogen_bonds_accepted": 0, "angle_from_the_leaving_atom": 95}, {"atoms": "Si2–F3", "group": "F", "length_ang": 1.761, "bond_order": 0.44, "charge": -0.61, "hydrogen_bonds_accepted": 1, "angle_from_the_leaving_atom": 174}, {"atoms": "Si2–Si4", "group": "SiH₃", "length_ang": 2.418, "bond_order": 0.8, "charge": 0.18, "angle_from_the_leaving_atom": 94}, {"atoms": "Si2–F6", "group": "F", "length_ang": 1.822, "bond_order": 0.39, "charge": -0.6, "hydrogen_bonds_accepted": 1, "angle_from_the_leaving_atom": 88}, {"atoms": "Si2–F7", "group": "F", "length_ang": 1.759, "bond_order": 0.44, "charge": -0.62, "hydrogen_bonds_accepted": 1, "angle_from_the_leaving_atom": 90}]}, {"point": "saddle 3", "what": "Between the two ends of its descents, Si2–Si5 breaks.", "unstable_mode_per_cm": "58i", "that_mode_mostly_changes": ["Si2–Si5"], "free_energy_at_25_C_kJ_per_mol": {"ωB97M-V": 63.3, "PBE0-D3(BJ)": 74.6, "r²SCAN-D4": 61.3, "LC-ωPBE-D3(BJ)": 94.0, "CCSD(T)": 85.3, "ωB97M-V in C-PCM": 70.3}, "energy_without_thermal_terms_by_ωB97M-V_kJ_per_mol": -21.8, "centre": "Si2", "centre's_charge": 1.63, "centre's_neighbours": [{"atoms": "Si2–Si5", "group": "SiH₃, which leaves", "length_ang": 3.509, "bond_order": 0.12, "charge": -0.24}, {"atoms": "Si2–F1", "group": "F", "length_ang": 1.668, "bond_order": 0.56, "charge": -0.58, "hydrogen_bonds_accepted": 1, "angle_from_the_leaving_atom": 76}, {"atoms": "Si2–F3", "group": "F", "length_ang": 1.653, "bond_order": 0.57, "charge": -0.62, "hydrogen_bonds_accepted": 0, "angle_from_the_leaving_atom": 178}, {"atoms": "Si2–Si4", "group": "SiH₃", "length_ang": 2.331, "bond_order": 0.91, "charge": 0.28, "angle_from_the_leaving_atom": 70}, {"atoms": "Si2–F6", "group": "F", "length_ang": 1.782, "bond_order": 0.42, "charge": -0.61, "hydrogen_bonds_accepted": 1, "angle_from_the_leaving_atom": 91}, {"atoms": "Si2–F7", "group": "F", "length_ang": 1.699, "bond_order": 0.51, "charge": -0.65, "hydrogen_bonds_accepted": 0, "angle_from_the_leaving_atom": 86}]}, {"point": "intermediate 3", "what": "an intermediate with the bond broken and a new group on the centre", "molecules": "Si₂H₃F₄⁻ + SiH₃⁻ + H₃O⁺ + 2 H₂O", "free_energy_at_25_C_kJ_per_mol": {"ωB97M-V": 33.4, "PBE0-D3(BJ)": 41.6, "r²SCAN-D4": 27.1, "LC-ωPBE-D3(BJ)": 59.9, "CCSD(T)": 50.3, "ωB97M-V in C-PCM": 38.9}, "energy_without_thermal_terms_by_ωB97M-V_kJ_per_mol": -41.6, "centre": "Si2", "centre's_charge": 1.68, "centre's_neighbours": [{"atoms": "Si2–Si5", "group": "SiH₃, which leaves", "length_ang": 5.186, "bond_order": 0, "charge": -0.27}, {"atoms": "Si2–F1", "group": "F", "length_ang": 1.649, "bond_order": 0.58, "charge": -0.59, "hydrogen_bonds_accepted": 1, "angle_from_the_leaving_atom": 70}, {"atoms": "Si2–F3", "group": "F", "length_ang": 1.64, "bond_order": 0.6, "charge": -0.6, "hydrogen_bonds_accepted": 0, "angle_from_the_leaving_atom": 174}, {"atoms": "Si2–Si4", "group": "SiH₃", "length_ang": 2.344, "bond_order": 0.9, "charge": 0.28, "angle_from_the_leaving_atom": 54}, {"atoms": "Si2–F6", "group": "F", "length_ang": 1.769, "bond_order": 0.43, "charge": -0.62, "hydrogen_bonds_accepted": 1, "angle_from_the_leaving_atom": 86}, {"atoms": "Si2–F7", "group": "F", "length_ang": 1.698, "bond_order": 0.51, "charge": -0.65, "hydrogen_bonds_accepted": 0, "angle_from_the_leaving_atom": 95}]}, {"point": "saddle 4", "what": "Between the two ends of its descents, H19 moves from O8 to Si5 and H21 moves from O10 to O8.", "unstable_mode_per_cm": "689i", "that_mode_mostly_changes": ["O8–H21", "O10–H21"], "free_energy_at_25_C_kJ_per_mol": {"ωB97M-V": 28.5, "PBE0-D3(BJ)": 33.6, "r²SCAN-D4": 17.1, "LC-ωPBE-D3(BJ)": 52.0, "CCSD(T)": 46.2, "ωB97M-V in C-PCM": 31.9}, "energy_without_thermal_terms_by_ωB97M-V_kJ_per_mol": -36.3, "note": "By ωB97M-V, with the thermal terms, it lies under a neighbouring minimum, and so is no barrier from that side.", "centre": "Si2", "centre's_charge": 1.69, "centre's_neighbours": [{"atoms": "Si2–Si5", "group": "SiH₃, which leaves", "length_ang": 5.815, "bond_order": 0, "charge": -0.2}, {"atoms": "Si2–F1", "group": "F", "length_ang": 1.7, "bond_order": 0.51, "charge": -0.65, "hydrogen_bonds_accepted": 0, "angle_from_the_leaving_atom": 104}, {"atoms": "Si2–F3", "group": "F", "length_ang": 1.653, "bond_order": 0.57, "charge": -0.59, "hydrogen_bonds_accepted": 1, "angle_from_the_leaving_atom": 75}, {"atoms": "Si2–Si4", "group": "SiH₃", "length_ang": 2.344, "bond_order": 0.9, "charge": 0.28, "angle_from_the_leaving_atom": 48}, {"atoms": "Si2–F6", "group": "F", "length_ang": 1.757, "bond_order": 0.44, "charge": -0.62, "hydrogen_bonds_accepted": 1, "angle_from_the_leaving_atom": 77}, {"atoms": "Si2–F7", "group": "F", "length_ang": 1.64, "bond_order": 0.6, "charge": -0.6, "hydrogen_bonds_accepted": 0, "angle_from_the_leaving_atom": 163}], "other_changing_bonds": [{"atoms": "Si5–H19", "length_ang": 2.109, "bond_order": 0.3}, {"atoms": "O8–H19", "length_ang": 1.069, "bond_order": 0.59}, {"atoms": "O8–H21", "length_ang": 1.222, "bond_order": 0.41}, {"atoms": "O10–H21", "length_ang": 1.198, "bond_order": 0.43}]}, {"point": "the products' complex", "molecules": "Si₂H₃F₄⁻ + SiH₄ + 3 H₂O", "free_energy_at_25_C_kJ_per_mol": {"ωB97M-V": -135.6, "PBE0-D3(BJ)": -105.1, "r²SCAN-D4": -126.4, "LC-ωPBE-D3(BJ)": -114.0, "CCSD(T)": -127.8, "ωB97M-V in C-PCM": -133.2}, "energy_without_thermal_terms_by_ωB97M-V_kJ_per_mol": -201.8, "centre": "Si2", "centre's_charge": 1.68, "centre's_neighbours": [{"atoms": "Si2–Si5", "group": "SiH₄, which leaves", "length_ang": 4.15, "bond_order": 0, "charge": 0.58}, {"atoms": "Si2–F1", "group": "F", "length_ang": 1.699, "bond_order": 0.51, "charge": -0.65, "hydrogen_bonds_accepted": 0}, {"atoms": "Si2–F3", "group": "F", "length_ang": 1.641, "bond_order": 0.59, "charge": -0.6, "hydrogen_bonds_accepted": 0}, {"atoms": "Si2–Si4", "group": "SiH₃", "length_ang": 2.347, "bond_order": 0.9, "charge": 0.26}, {"atoms": "Si2–F6", "group": "F", "length_ang": 1.642, "bond_order": 0.6, "charge": -0.6, "hydrogen_bonds_accepted": 0}, {"atoms": "Si2–F7", "group": "F", "length_ang": 1.767, "bond_order": 0.43, "charge": -0.61, "hydrogen_bonds_accepted": 2}]}], "barrier": {"at_25_C_kJ_per_mol": {"ωB97M-V": 63.3, "PBE0-D3(BJ)": 74.6, "r²SCAN-D4": 61.3, "LC-ωPBE-D3(BJ)": 94.0, "CCSD(T)": 85.3, "ωB97M-V in C-PCM": 70.3}, "range_over_the_methods_kJ_per_mol": 32.7, "that_range_as_percent_of_ωB97M-V's_barrier": 52, "by_ωB97M-V_it_runs": "from the separate reactants to saddle 3", "its_parts_by_ωB97M-V_kJ_per_mol": {"energy_in_a_vacuum": -31.9, "the_continuum": 10.1, "zero_point_energy": 16.0, "thermal_enthalpy": -9.5, "minus_T_times_entropy": 78.6}, "the_same_rise_by_the_structures'_B3LYP-D4_kJ_per_mol": 101.3}, "rates": [{"celsius": 25, "barrier_by_ωB97M-V_kJ_per_mol": 63.3, "log10_of_the_rate_per_second_with_1_mol_per_L_of_etchant": {"ωB97M-V": 1.7, "PBE0-D3(BJ)": -0.3, "r²SCAN-D4": 2.1, "LC-ωPBE-D3(BJ)": -3.7, "CCSD(T)": -2.2, "ωB97M-V in C-PCM": 0.5}, "log10_of_the_dilute_rate_constant_from_the_separate_reactants_by_ωB97M-V_L_per_mol_s": 1.7}, {"celsius": 80, "barrier_by_ωB97M-V_kJ_per_mol": 76.6, "log10_of_the_rate_per_second_with_1_mol_per_L_of_etchant": {"ωB97M-V": 1.5, "PBE0-D3(BJ)": -0.1, "r²SCAN-D4": 1.8, "LC-ωPBE-D3(BJ)": -3.0, "CCSD(T)": -1.7, "ωB97M-V in C-PCM": 0.5}}], "another_path": {"mechanism": "associative: the centre takes a new group, and the bond breaks afterwards", "points": ["the reactants' complex", "saddle 1", "intermediate 1", {"point": "saddle 5", "what": "Between the two ends of its descents, Si2–F6 forms, Si2–Si5 breaks, H17 moves from F6 to O10, H19 moves from O8 to Si5 and H23 moves from O10 to O8.", "unstable_mode_per_cm": "144i", "that_mode_mostly_changes": ["Si2–F6"], "free_energy_at_25_C_kJ_per_mol": {"ωB97M-V": 63.6, "PBE0-D3(BJ)": 76.0, "r²SCAN-D4": 58.2, "LC-ωPBE-D3(BJ)": 89.3, "CCSD(T)": 82.8, "ωB97M-V in C-PCM": 69.6}, "energy_without_thermal_terms_by_ωB97M-V_kJ_per_mol": 0.1, "centre": "Si2", "centre's_charge": 1.64, "centre's_neighbours": [{"atoms": "Si2–Si5", "group": "SiH₃, which leaves", "length_ang": 3.886, "bond_order": 0, "charge": -0.28}, {"atoms": "Si2–F1", "group": "F", "length_ang": 1.617, "bond_order": 0.63, "charge": -0.58, "hydrogen_bonds_accepted": 0, "angle_from_the_leaving_atom": 165}, {"atoms": "Si2–F3", "group": "F", "length_ang": 1.635, "bond_order": 0.59, "charge": -0.6, "hydrogen_bonds_accepted": 0, "angle_from_the_leaving_atom": 67}, {"atoms": "Si2–Si4", "group": "SiH₃", "length_ang": 2.326, "bond_order": 0.93, "charge": 0.35, "angle_from_the_leaving_atom": 73}, {"atoms": "Si2–F6", "group": "F", "length_ang": 2.316, "bond_order": 0.17, "charge": -0.61, "hydrogen_bonds_accepted": 2, "angle_from_the_leaving_atom": 114}, {"atoms": "Si2–F7", "group": "F", "length_ang": 1.611, "bond_order": 0.63, "charge": -0.58, "hydrogen_bonds_accepted": 0, "angle_from_the_leaving_atom": 73}], "other_changing_bonds": [{"atoms": "F6–H17", "length_ang": 1.327, "bond_order": 0.26}, {"atoms": "O8–H19", "length_ang": 1.022, "bond_order": 0.68}, {"atoms": "O8–H23", "length_ang": 1.442, "bond_order": 0.24}, {"atoms": "O10–H17", "length_ang": 1.073, "bond_order": 0.57}, {"atoms": "O10–H23", "length_ang": 1.059, "bond_order": 0.59}]}, "the products' complex"], "barrier_at_25_C_kJ_per_mol": {"ωB97M-V": 63.6, "PBE0-D3(BJ)": 76.0, "r²SCAN-D4": 58.2, "LC-ωPBE-D3(BJ)": 89.3, "CCSD(T)": 82.8, "ωB97M-V in C-PCM": 69.6}}, "net_reaction": {"about": "That bond's reaction with the neutral reagent, between separate molecules in the continuum with no explicit water, each at 1 mol/L but for water, which is pure. Against eight measured equilibria, ωB97M-V's net reactions are 28 kJ/mol (109%) too favourable for the four in which HF replaces a borate's OH, and 6 (47%) off on average for the rest. Against the NBS tables (Wagman et al., J. Phys. Chem. Ref. Data 11, Suppl. 2, 1982), ωB97M-V in SMD hydrates a lone HF 14 kJ/mol (43%) too weakly, and a water 4 kJ/mol (16%) too strongly, which by itself makes the side with HF too high.", "smiles": "F + F[Si](F)([SiH3])[SiH3] >> F[Si](F)(F)[SiH3] + [SiH4]", "free_energy_at_25_C_kJ_per_mol": {"ωB97M-V": -158.3, "PBE0-D3(BJ)": -135.7, "r²SCAN-D4": -154.2, "LC-ωPBE-D3(BJ)": -142.3, "CCSD(T)": -155.2, "ωB97M-V in C-PCM": -159.9}, "energy_without_thermal_terms_by_ωB97M-V_kJ_per_mol": -152.3}, "other_saddles_or_held_points": {"about": "These are the structures' own B3LYP-D4 energies, with no thermal terms, above the reactants' complex. None is on the paths above.", "list": [{"between": ["the products' complex", "a side reaction's product"], "is_a_saddle": true, "energy_kJ_per_mol": -53.8, "changing_bonds_ang": ["Si–F 2.60", "Si–F 2.05"]}, {"between": ["the products' complex", "intermediate 2"], "is_a_saddle": true, "energy_kJ_per_mol": 62.5, "changing_bonds_ang": ["Si–Si 2.96", "Si–H 2.27"]}]}, "starts_in_the_search": 7663, "doubts": ["Some of these results are doubtful; see the notes after them."], "series": ["Si–SiH₃, with F or SiH₃ on the centre, in which what changes is the number of SiH₃ groups on the centre", "Si(SiH₃)–SiH₃, with H or F on the centre, in which what changes is the number of F groups on the centre", "Si(SiH₃)–SiH₃, with OH or F on the centre, in which what changes is the number of F groups on the centre", "MF₂ with two M′H₃ groups, one of which leaves, in which what changes is the elements M and M′", "Si(SiH₃)F₂–SiH₃ with each etchant"], "structures_ang": {"the separate cluster": ["F 0.910 0.989 1.767", "Si 0.670 0.075 0.439", "F 2.112 -0.649 0.212", "Si 0.292 1.518 -1.384", "Si -0.909 -1.588 0.980", "H 1.452 2.432 -1.536", "H -0.944 2.298 -1.127", "H 0.124 0.700 -2.611", "H -2.196 -0.929 1.316", "H -0.420 -2.374 2.141", "H -1.090 -2.474 -0.197"], "the reactants' complex": ["F 1.297 2.899 0.649", "Si 0.979 1.300 0.910", "F 1.834 1.115 2.306", "Si 2.116 0.111 -0.752", "Si -1.290 1.166 1.460", "F 0.471 -1.190 1.327", "F 1.886 -2.347 2.780", "O -1.770 -0.484 -2.285", "O -0.994 -2.394 -0.484", "O -0.412 1.795 -1.557", "H 2.819 1.052 -1.669", "H 1.211 -0.732 -1.564", "H 3.152 -0.757 -0.129", "H -1.927 2.506 1.316", "H -1.440 0.756 2.883", "H -2.035 0.212 0.610", "H 1.268 -1.836 2.143", "H -1.471 -0.798 -3.152", "H -1.493 -1.191 -1.647", "H -0.450 -1.954 0.221", "H -1.764 -2.755 -0.020", "H -1.052 2.519 -1.503", "H -0.936 1.007 -1.843"], "saddle 1": ["F -0.476 3.151 1.841", "Si -0.146 1.660 1.160", "F -0.824 1.969 -0.298", "Si -1.425 0.244 2.522", "Si 2.199 1.674 1.141", "F 0.261 -0.300 0.185", "F 1.323 -2.291 1.017", "O -1.857 -1.286 -1.215", "O 1.419 -0.152 -2.363", "O -0.654 -1.578 -3.661", "H -0.532 -0.745 3.179", "H -2.135 1.005 3.585", "H -2.435 -0.490 1.717", "H 2.713 1.574 -0.249", "H 2.742 2.917 1.753", "H 2.705 0.516 1.921", "H 0.893 -1.467 0.690", "H -2.129 -2.106 -0.775", "H -1.116 -0.939 -0.669", "H 0.753 -0.631 -2.902", "H 1.042 -0.164 -1.461", "H -1.173 -1.517 -2.821", "H -1.148 -1.043 -4.300"], "intermediate 1": ["F 1.268 0.434 -1.364", "Si -0.366 0.401 -1.708", "F -0.044 -0.526 -3.132", "Si -1.601 -1.310 -0.664", "Si -1.237 2.240 -2.892", "F -0.235 -0.548 3.471", "F -0.631 1.386 -0.208", "O 0.669 1.200 2.112", "O 1.446 -2.396 2.246", "O 2.684 -0.229 1.008", "H -0.912 -1.768 0.575", "H -1.821 -2.511 -1.518", "H -2.943 -0.810 -0.252", "H -2.657 2.470 -2.499", "H -1.210 2.089 -4.373", "H -0.491 3.487 -2.556", "H 0.118 1.315 1.300", "H 1.502 0.779 1.764", "H 0.910 -2.876 1.596", "H 2.312 -0.147 0.111", "H 0.798 -1.848 2.737", "H 2.315 -1.072 1.364", "H 0.126 0.237 2.881"], "saddle 2": ["F 0.814 0.499 0.043", "Si 0.196 -1.090 0.487", "F -0.677 -2.555 0.697", "Si -0.736 -0.153 2.462", "Si 2.302 -1.927 1.212", "F -1.791 -0.320 -0.248", "F 0.323 -1.476 -1.178", "O 0.132 0.242 -3.282", "O -1.724 1.422 -1.828", "O -0.164 2.969 -0.352", "H -2.006 -0.800 2.917", "H 0.190 -0.268 3.638", "H -1.037 1.309 2.362", "H 3.176 -0.859 1.792", "H 2.166 -2.950 2.296", "H 3.135 -2.584 0.154", "H -1.226 2.145 -1.341", "H 0.278 -0.438 -2.587", "H -1.073 1.065 -2.507", "H -1.784 0.565 -1.051", "H -0.598 3.321 0.440", "H -0.159 -0.250 -4.066", "H 0.263 2.132 -0.061"], "intermediate 2": ["F -1.443 0.989 2.026", "Si -0.860 0.116 0.655", "F 0.233 -0.787 1.700", "Si -2.549 -1.589 0.952", "Si -2.162 1.352 -0.964", "F -0.114 -0.792 -0.737", "F 0.437 1.293 0.500", "O 2.822 -1.235 1.309", "O 2.369 -0.778 -1.154", "O 2.386 1.781 -1.234", "H -3.940 -1.020 0.903", "H -2.581 -2.676 -0.085", "H -2.522 -2.340 2.255", "H -3.008 0.458 -1.826", "H -3.155 2.330 -0.399", "H -1.384 2.168 -1.960", "H 2.506 0.231 -1.292", "H 1.887 -1.042 1.569", "H 2.689 -0.974 -0.190", "H 1.359 -0.855 -1.068", "H 1.601 1.769 -0.635", "H 3.361 -0.557 1.746", "H 2.069 2.157 -2.071"], "saddle 3": ["F 2.286 -0.390 -0.745", "Si 1.217 -1.629 -1.067", "F 1.813 -2.250 -2.479", "Si -0.789 -2.647 -0.455", "Si 0.050 -0.264 1.948", "F 0.274 -0.436 -1.995", "F 2.161 -2.667 -0.108", "O 1.780 2.223 0.056", "O -0.336 1.961 -1.347", "O -2.341 1.841 0.230", "H -0.703 -3.399 0.824", "H -1.933 -1.702 -0.381", "H -1.192 -3.667 -1.490", "H 0.126 -0.864 3.355", "H 0.751 1.057 2.325", "H -1.372 0.303 2.139", "H 0.492 2.178 -0.768", "H 1.485 2.026 0.968", "H -1.155 1.940 -0.719", "H -0.171 1.019 -1.653", "H -2.038 1.291 0.987", "H 2.163 1.372 -0.240", "H -2.569 2.702 0.617"], "intermediate 3": ["F 2.349 -0.579 -1.366", "Si 1.224 -1.746 -1.667", "F 1.434 -2.444 -3.137", "Si -0.603 -2.210 -0.273", "Si 0.110 0.699 2.768", "F 0.235 -0.515 -2.466", "F 2.218 -2.915 -0.941", "O 1.735 1.799 0.128", "O -0.226 1.830 -1.420", "O -2.243 1.841 0.177", "H -1.604 -2.980 -1.066", "H -0.243 -3.026 0.914", "H -1.263 -0.963 0.188", "H -1.400 0.906 2.567", "H 0.016 -0.779 3.130", "H 0.150 1.244 4.193", "H -1.059 1.806 -0.822", "H 2.224 1.031 -0.223", "H -0.146 0.945 -1.871", "H 0.613 1.873 -0.764", "H -2.939 1.213 -0.078", "H 1.322 1.463 0.998", "H -1.904 1.505 1.034"], "saddle 4": ["F -0.399 1.019 -3.818", "Si 0.767 0.396 -2.750", "F -0.042 -1.045 -2.702", "Si 0.409 2.065 -1.144", "Si -1.913 0.365 2.410", "F 1.976 -0.307 -1.687", "F 1.905 0.444 -3.931", "O 1.226 -0.093 2.393", "O -1.051 -2.130 -0.234", "O 1.427 -1.639 0.543", "H 1.699 2.594 -0.626", "H -0.393 3.209 -1.654", "H -0.322 1.465 0.005", "H -2.568 -0.333 1.216", "H -2.521 1.740 2.182", "H -2.879 -0.132 3.476", "H -0.958 -1.783 -1.140", "H 1.487 -0.535 3.220", "H 0.177 0.090 2.478", "H -1.600 -1.473 0.237", "H 1.354 -0.878 1.465", "H 0.480 -1.896 0.312", "H 1.738 -1.142 -0.252"], "the products' complex": ["F 1.745 1.828 -2.306", "Si 1.409 1.367 -0.706", "F 2.396 0.064 -0.848", "Si -0.911 1.277 -1.047", "Si 0.829 -2.362 -2.432", "F 2.183 2.699 -0.138", "F 1.124 0.894 0.973", "O -0.569 2.061 2.925", "O -2.252 -0.193 2.680", "O 0.055 -1.479 1.881", "H -1.452 -0.031 -0.594", "H -1.573 2.336 -0.237", "H -1.305 1.475 -2.467", "H 0.105 -3.429 -3.169", "H 0.340 -1.042 -2.898", "H 2.282 -2.485 -2.698", "H 0.512 -0.692 1.518", "H 0.099 1.786 2.271", "H -1.231 1.336 2.885", "H -2.824 -0.078 1.905", "H -1.495 -0.739 2.355", "H 0.564 -2.511 -0.982", "H -0.031 -2.081 1.126"], "saddle 5": ["F 1.962 -1.945 1.263", "Si 0.566 -1.390 0.664", "F -0.282 -2.787 0.706", "Si -0.591 0.119 2.003", "Si -2.986 -1.045 -0.872", "F 1.805 0.565 0.583", "F 0.757 -1.253 -0.930", "O -1.344 1.691 -1.667", "O 4.437 0.072 0.382", "O 1.091 2.006 -1.199", "H 0.288 0.404 3.168", "H -1.845 -0.487 2.512", "H -0.887 1.378 1.290", "H -2.648 -2.319 -1.643", "H -4.403 -0.867 -1.418", "H -3.378 -1.712 0.440", "H 1.420 1.360 -0.408", "H -1.850 2.404 -1.244", "H -1.775 0.829 -1.330", "H 4.560 -0.859 0.619", "H 3.467 0.222 0.470", "H 1.577 1.766 -2.007", "H 0.061 1.848 -1.383"]}, "notes_on_the_results": {"doubts": ["For saddle 1: the surface is so flat that the vibrations don't confirm it as a saddle.", "The structures' own method gives a barrier 38 kJ/mol higher, so ωB97M-V's own saddle may lie elsewhere."]}, "run_times": ["search by a learned potential (OrbMol-v2) plus a model of solvation, 3 runs (11 to 23 atoms): 17 to 1,197 s each on 16 vCPUs (AMD EPYC).", "convergence of saddles, with the descents to their ends, by B3LYP-D4 in C-PCM water, in PySCF, 6 runs (23 atoms): 629 to 1,642 s each on 8 vCPUs (AMD EPYC).", "relaxation of the lowest candidates by B3LYP-D4 in C-PCM water, in PySCF, 5 runs (23 atoms): 246 to 319 s each on 8 vCPUs (AMD EPYC, Intel Xeon).", "vibrations by B3LYP-D4 in C-PCM water, in PySCF, 10 runs (23 atoms): 424 to 579 s each on 16 vCPUs (AMD EPYC).", "relaxation of the lowest candidates by B3LYP-D4 in C-PCM water, in PySCF, 5 runs (2 to 12 atoms): 12 to 105 s each on 4 vCPUs (AMD EPYC).", "vibrations by B3LYP-D4 in C-PCM water, in PySCF, 5 runs (2 to 12 atoms): 7 to 189 s each on 4 vCPUs (AMD EPYC, Intel Xeon).", "search by a learned potential (OrbMol-v2) plus a model of solvation, 3 runs (2 to 8 atoms): 11 to 22 s each on 4 vCPUs (AMD EPYC).", "def2-TZVPD single points in PySCF, in four functionals in SMD water, and in ωB97M-V also in C-PCM and a vacuum, 15 runs (2 to 23 atoms): 11 to 634 s each on 4 vCPUs (AMD EPYC, Intel Xeon)."]}